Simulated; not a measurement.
{"formula": "Cr2CoNi6", "space_group": "Fmmm", "property": "relaxed structure and formation energy", "method": {"name": "r²SCAN", "program": "dft", "known_error": "On magnetic metals in our tests, it missed measured formation enthalpies by 0.08 eV per atom and volumes by 2% on average. Its competing phases and elements may have used any of our builds. Put on one zero, their energies agreed within 0.13 meV per atom in nine of ten, but about one magnetic run in fifty ended in another state."}, "notes": ["A learned potential took the relaxation's first steps, and DFT finished it. No distortion of lower symmetry was looked for, except any that an order of spins or orbitals brings, so the crystal may be unstable against one.", "The hull is built from a list of measured and predicted phases of these elements, in the same method. Most of those were relaxed by a learned potential and then loosely by DFT, which in a few left the potential's cell as it was.", "In our tests the cohesive energies of 22 transition metals missed by 0.4 eV per atom on average, and a compound carries its elements' errors in proportion.", "The states at the Fermi level are averaged over about 0.1 eV.", "A label such as Ni1 counts that element's sites, in the structure's order.", "The formation energy is relative to antiferromagnetic bcc Cr, ferromagnetic fcc Co (lower in r²SCAN than its usual form) and ferromagnetic fcc Ni.", "Our list of phases has no other structure of this formula, so none was compared.", "r²SCAN puts the magnetic metals Cr, Fe and Co too low in energy beside many of their compounds, so one that has been made can seem unstable, most of all where that element is among its competing phases. In our tests, the formation energies of CoSb, Co₂P, Zr₂Co, HfCo₂, FeGe, FeSi and Cr₃Si lay about 0.1 to 0.2 eV per atom above measured ones, but those of Pt's alloys with Cr or Fe (CrPt₃, FePt, FePt₃ and Fe₃Pt) lay about as far below.", "r²SCAN can give a metal moments that are too large, or that the real one lacks, and can choose the wrong order."], "caution": "Some of these results are doubtful; see the notes after them.", "values": {"formation_energy_eV_per_atom": 0.067, "energy_above_hull_meV_per_atom": 74, "cohesive_energy_eV_per_atom": 4.33, "band_gap_eV": 0.0, "states_at_fermi_level_per_eV_per_atom": 1.02, "unenhanced_sommerfeld_coefficient_mJ_per_K2_per_mol_of_atoms": 2.4, "density_g_per_cm3": 8.64, "volume_Å3_per_atom": 11.0, "magnetic_order": "ferrimagnetic", "kind_of_order_is_decided_in_this_method": true, "net_moment_μB_per_formula_unit": 4.29, "dimensions_of_bonding": 3, "is_polar": false, "nearest_neighbours_Å": {"Ni–Ni": 2.46, "Cr–Cr": 2.48, "Co–Ni": 2.49}, "neighbours": {"Cr": "2 Cr at 2.48 Å, 2 Co at 2.49 Å and 8 Ni (4 at 2.51, 2 at 2.52 and 2 at 2.53 Å) [cuboctahedron]", "Co": "8 Ni (4 at 2.49 and 4 at 2.52 Å) and 4 Cr at 2.49 Å [cuboctahedron]", "Ni1": "8 Ni at 2.48 Å, 2 Co at 2.49 Å and 2 Cr at 2.52 Å [cuboctahedron]", "Ni2": "8 Ni at 2.46 to 2.51 Å, 3 Cr (2 at 2.51 and 1 at 2.53 Å) and 1 Co at 2.52 Å [cuboctahedron]"}, "shortest_distances_of_other_pairs_Å": {"Co–Co": 3.49}, "lowest_mixture_of_other_formulas": [{"formula": "CoNi8", "space_group": "I4/mmm", "share_of_atoms": 0.714, "formation_energy_eV_per_atom": -0.007, "structure_is_from": "Alexandria"}, {"formula": "Cr", "share_of_atoms": 0.222}, {"formula": "CoNi", "space_group": "Pmma", "share_of_atoms": 0.064, "formation_energy_eV_per_atom": -0.024, "structure_is_from": "our own calculations"}], "energy_above_that_mixture_meV_per_atom": 74}, "structure": {"cell": {"a": 3.491, "b": 10.65, "c": 10.657}, "sites": [["Cr", "8h", 0, 0.3327, 0], ["Co", "4a", 0, 0, 0], ["Ni", "8i", 0, 0, 0.3328], ["Ni", "16m", 0, 0.1654, 0.169]], "relaxed_in": "r²SCAN", "before_relaxation": {"source": "a calculated one from the Alexandria database", "space_group": "Fmmm", "cell": {"a": 3.481, "b": 10.536, "c": 10.721}, "sites": [["Cr", "8h", 0, 0.332, 0], ["Co", "4a", 0, 0, 0], ["Ni", "8i", 0, 0, 0.3348], ["Ni", "16m", 0, 0.1667, 0.1646]]}}, "notes_on_the_results": {"notes": ["In its magnetic order, a distortion shifts atoms by up to 0.03 Å, which is averaged out in the structure that is given."]}, "run_times": {"relaxation_and_ground_state": ["The learned potential PET-OMat, first guess at the structure, which DFT may not use (9 atoms): 14 s on 4 vCPUs (AMD EPYC).", "r²SCAN single point, 6 runs (9 atoms): from 11 s (81 k-points, spin-polarised) to 45 s (375 k-points, spin-polarised, light settings) on 4 vCPUs (AMD EPYC), summing to 2.5 min.", "r²SCAN single point, 18 runs (spin-polarised): from 10 s (9 atoms, 648 k-points, light settings) to 59 s (18 atoms, 324 k-points, light settings) on 16 vCPUs (AMD EPYC), summing to 7.4 min.", "r²SCAN relaxation, 4 runs (spin-polarised): from 21 s (18 atoms, 192 k-points, 5 steps) to 27 s (9 atoms, 375 k-points, 6 steps) on 16 vCPUs (AMD EPYC), summing to 96 s.", "r²SCAN single point with band energies (9 atoms, 1,280 k-points, bands at 373 k-points, spin-polarised): 51 s on 16 vCPUs (AMD EPYC).", "Together these used 2.8 vCPU-hours."]}}